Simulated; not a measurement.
{"formula": "Sr4Cu2Fe3O8Se2", "space_group": "I4/mmm", "property": "magnetic ground state among collinear orders", "method": {"name": "r²SCAN", "program": "dft", "known_error": "On oxides and halides that come out as metals without a U in our tests, it told rightly whether a magnet has a net moment or is an antiferromagnet in 25 of 44, and gave moments to 32 of 38 that have no magnetic order. Its competing phases and elements may have used one too. Put on one zero, their energies agreed within 0.13 meV per atom in nine of ten, but about one magnetic run in fifty ended in another state."}, "notes": ["The moments are spins alone, and a site's is that within a sphere whose radius is about 0.4 of its atom's shortest bond.", "A label such as Fe1 counts that element's sites, in the structure's order.", "Moments that are too large can reverse the polarisation's sign, as they do in iron.", "r²SCAN binds monovalent Cu in oxides too weakly against divalent Cu and the metal, by about 0.1 eV for each Cu atom in our test against measurement. So it makes Cu₂O unstable against CuO and Cu, though the real one is stable.", "In our tests r²SCAN made most magnetic metals' net moments too large, a few by over half. A weak moment can be several times too large, and even a large one may not be real.", "Without a U, r²SCAN can turn an insulating oxide or halide with moments into a metal."], "caution": "Some of these results are doubtful; see the notes after them.", "structure": {"cell": {"a": 3.896, "c": 36.241}, "sites": [["Sr", "4e", 0, 0, 0.3426], ["Sr", "4e", 0, 0, 0.4483], ["Cu", "4d", 0, 0.5, 0.25], ["Fe", "2a", 0, 0, 0], ["Fe", "4e", 0, 0, 0.1061], ["O", "4c", 0, 0.5, 0], ["O", "4e", 0, 0, 0.0552], ["O", "8g", 0, 0.5, 0.117], ["Se", "4e", 0, 0, 0.2083]], "relaxed_in": "r²SCAN", "starting_structure": "a calculated one from the Open Quantum Materials Database"}, "values": {"magnetic_order": "ferrimagnetic", "kind_of_order_is_decided_in_this_method": true, "net_moment_μB_per_formula_unit": 0.44, "magnetisation_T": 0.019, "site_moments_μB": {"Fe1": [3.76, -3.05], "Fe2": [3.52, -3.57], "O1": 0.05, "O2": [0.13, -0.09]}, "spin_polarisation_at_fermi_level_percent": -9, "list_of_orders": [{"order": "the ground state's order (spins opposed in all of the Fe1–Fe2 pairs at 3.86 Å, all of the Fe1–Fe1 pairs at 3.90 Å, all of the Fe2–Fe2 pairs at 3.90 Å and half at 10.51 Å)", "energy_meV_per_magnetic_atom": -170}, {"order": "spins opposed in all of the Fe1–Fe2 pairs at 3.86 Å, half of the Fe1–Fe1 pairs at 3.90 Å, half of the Fe2–Fe2 pairs at 3.90 Å and half at 10.51 Å", "energy_meV_per_magnetic_atom": -161}, {"order": "spins opposed in all of the Fe1–Fe2 pairs at 3.86 Å, none of the Fe1–Fe1 pairs at 3.90 Å, none of the Fe2–Fe2 pairs at 3.90 Å and all at 10.51 Å", "energy_meV_per_magnetic_atom": -153}, {"order": "parallel spins", "energy_meV_per_magnetic_atom": 0}]}, "ground_state": {"method": "r²SCAN", "program": "dft", "energy_above_hull_meV_per_atom": 3}, "notes_on_the_results": {"notes": ["By their coarse meshes of k-points, the list's energies can be several meV off.", "The polarisation is averaged over about 0.1 eV, and is negative since it favours the minority spin.", "Spins are opposed in all of the Fe1–Fe2 pairs at 3.85 Å and in all of the Fe1–Fe1 pairs at 3.90 Å. The pairs that O bridges at over 140° are Fe–O–Fe at 3.85 Å (180°) and 3.90 Å (157 to 180°), all opposed.", "This is the lowest state found from ten collinear starts. The list's distances and energies, per Fe, are from rougher runs with fewer k-points, on the structure relaxed from parallel spins. With the two compared states relaxed and with the full k-points, this state lies 223 meV per Fe below parallel spins. The list leaves out further states, from −153 up.", "In its magnetic order, a distortion shifts atoms by up to 0.07 Å, which is averaged out in the structure that is given. Before that averaging, half of Fe1 has 6 O (4 at 1.88 and 2 at 2.03 Å) and half has 6 O (2 at 1.98 and 4 at 2.02 Å); half of Fe2 has 5 O (1 at 1.83 and 4 at 1.99 Å) and half has 5 O (1 at 1.86 and 4 at 1.99 Å).", "It isn't a half-metal: the majority spin has a gap of 1.02 eV, but the Fermi level lies 0.28 eV below it."]}}